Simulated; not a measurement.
{"formula": "Sb2O5", "space_group": "Pbam", "property": "orbital make-up of the electronic states", "method": {"name": "r²SCAN, with Löwdin's projections of the states", "program": "our DFT code", "known_error": "In our tests on 61 crystals, our DFT code and VASP agreed within 0.05 eV on a centre and 1 point on a share nine times in ten, but another choice of orbitals often changes a share by 10 to 60% of itself, and typically moves a centre by 0.1 eV, or by 0.3 for an early metal's d and 0.7 for a metal's p."}, "notes": ["Our DFT code projects the states on free atoms' orbitals, made orthogonal by Löwdin's method, and our own script averages over energy, so counts and shares are approximate.", "A shell's centre is the mean energy of the middle 80% of its filled states, over all its element's atoms, and its marks are the means around their 10% and 90% points. Its count includes its share of the bonds, so a formally empty shell has one too.", "What a shell has below the lowest energy that is counted, as in the 2s bands of N, O and F, is left out, so its count can be short.", "Energies are from the valence-band top, and states are counted down to −12 eV, or −17 for Sb 5s. A shell may have gaps between its marks, so its centre is a mean and needn't be a level. Weight in a distant band can pull a mark far out, and the centre too.", "The shares of the highest filled and the lowest empty state are means over any states that are degenerate with them. Those within 0.3 eV can differ, since a flatter band nearby can outweigh that state.", "The rest of the states lies in shells that aren't named, such as most elements' outer s, or in no orbital, as between the atoms.", "These states are calculated without spin–orbit coupling, which would split Sb 5p."], "caution": "Some of these results are doubtful; see the notes after them.", "structure": {"cell": {"a": 6.24, "b": 7.29, "c": 3.745}, "sites": [["Sb", "4g", 0.226, 0.3838, 0], ["O", "2a", 0, 0, 0], ["O", "4g", 0.107, 0.6432, 0], ["O", "4h", 0.1951, 0.3459, 0.5]], "relaxed_in": "r²SCAN", "starting_structure": "a calculated one from the Alexandria database"}, "values": {"filled_shells": {"Sb 5s": {"electrons_per_atom": 0.6, "centre_eV": -9.17, "lower_mark_eV": -10.8, "upper_mark_eV": -5.7}, "Sb 5p": {"electrons_per_atom": 1.1, "centre_eV": -5.59, "lower_mark_eV": -8.0, "upper_mark_eV": -2.9}, "O 2p": {"electrons_per_atom": 5.1, "centre_eV": -2.93, "lower_mark_eV": -7.3, "upper_mark_eV": -0.9}}, "shares_within_0.3_eV_of_the_valence_band_top_percent": {"O 2p": 99, "the rest": 1}, "shares_within_0.3_eV_of_the_conduction_band_bottom_percent": {"Sb 5s": 53, "O 2p": 18, "Sb 5p": 3, "the rest": 27}, "shares_of_the_highest_filled_state_percent": {"O 2p": 100}, "shares_of_the_lowest_empty_state_percent": {"Sb 5s": 56, "O 2p": 12, "Sb 5p": 3, "the rest": 29}}, "ground_state": {"method": "r²SCAN", "program": "our DFT code", "energy_above_hull_meV_per_atom": 65, "magnetic_order": "none"}, "notes_on_the_results": {"notes": ["At the conduction-band bottom the band is so light that few k-points lie near it, so the shares within 0.3 eV of it may be off by 10 points.", "The remaining notes are on the crystal's structure and ground state.", "The crystal lies 65 meV per atom above another structure of this formula, a measured one (COD 9011205) in space group C2/c.", "In r²SCAN, a gap as narrow as this crystal's is often half the real one, or less."]}, "run_times": {"this_property": ["Our DFT code, r²SCAN single point with density of states (14 atoms, 160 k-points, 1,080-point k-mesh for the density of states): 28 s on 16 vCPUs (Intel Xeon)."]}}